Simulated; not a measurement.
{"material": "amorphous SiO₂/largely crystalline HfO₂ with an oxide layer of 75% Sr and 25% B", "family": "dipole layers between amorphous silica and largely crystalline hafnia", "design": {"dopant": "B", "codopant": "Sr", "share": 75}, "added_cations_1e14_per_cm2": {"B": 1.81, "Sr": 5.44}, "method": "Learned potentials made this structure. NEP89 quenched the two films, and PET-MAD relaxed them, and then, with every mass set to 25 u, melted the middle of the stack at 5000 K, held it at 3200 K for 4.5 ps, cooled it to 1400 K in 9 ps and then to 100 K, and relaxed it. r²SCAN at 500 eV (PAW, Γ point, dipole correction) then relaxed it for up to 12 steps, towards 0.12 eV/Å. Atoms tagged 0 stayed where the potentials put them, and those tagged 2 moved as one body. The undoped stacks' and crystalline oxides' values were calculated beforehand in the DFT code, with the same PAW files. A threshold shift is the vacuum step of a blank, which is the same stack with a layer of HfO₂, less this stack's.", "check_against_measurements": "This method missed its check: for six elements, differences between mean shifts were 0.32 V off, where 0.25 was allowed and predicting no change gives 0.44. That supports a large change's direction, and not its size. The other quantities are unchecked. No measured shift was compared for B. Measured with Sr alone, in other stacks: the most negative of five caps of unknown dose (Kirsch et al., Applied Physics Letters, 2008), whose shifts were 0.25 to 0.6 V in size (Sivasubramani et al., VLSI Symposium 2007).", "limits": "There is no silicon channel, gate metal or fixed charge, and the layer was put at the interface by hand. The potentials have no explicit long-range electrostatics. PET-MAD's energies favour large dipoles more than r²SCAN's do, so it probably exaggerates differences between layers. The slab's free faces can set its gap. The melt's height is fixed by an assumed volume for each oxide, which the added thickness mostly repeats.", "note": "This is one small glass. Its step scatters from glass to glass by 0.6 to 1.2 V, depending on the layer, so only the mean of many is a prediction. A state's shares are as the DFT code divides it among the atoms, and another division would give other shares.", "zero_of_the_shifts": "The blank only adds HfO₂ to HfO₂, which should shift nothing, yet its vacuum step lies 0.26 ± 0.05 V from that of the stack with no layer, for an unknown cause. So the zero of these shifts is unsure by about that much, and those from the blank were mostly more negative than the measured ones.", "threshold_shift_of_all_cells_V": {"mean": -0.932, "standard_error": 0.089, "cells": 127, "mean_from_the_stack_with_no_layer": -0.661}, "r2SCAN": {"vacuum_step_hafnia_less_silica_eV": 0.561, "slab_gap_eV": 3.332, "highest_filled_state_shares": {"Si": 0.0, "O": 0.93, "Hf": 0.05, "B": 0.01, "Sr": 0.0}, "lowest_empty_state_shares": {"Si": 0.23, "O": 0.71, "Hf": 0.01, "B": 0.0, "Sr": 0.05}, "threshold_shift_V": -1.413, "largest_force_left_eV_per_angstrom": 0.119, "dopants": {"B": {"effective_coordination_number": 2.95, "oxygen_bond_angstrom": 1.372, "share_of_its_oxygens_on_Si": 0.0, "share_of_its_oxygens_on_Hf": 0.83}, "Sr": {"effective_coordination_number": 5.12, "oxygen_bond_angstrom": 2.516, "share_of_its_oxygens_on_Si": 0.52, "share_of_its_oxygens_on_Hf": 0.48}}, "Si_O_Si_bridges": 45, "oxygens_on_one_Si": 6, "O_O_bonds": 0}, "structure_from_the_learned_potentials": {"cell_angstrom": [10.5, 10.5, 29.0], "elements": "Si O Si O O O O O O Si O O O O Si Si O Si O Si O O O O Si O Si Si O O Si O O Si Si Si O O O Si O Si O O O Si Si Si Si O O O O O O O O O O O Si Si O O Si O O Si O O O O O O O Hf Hf O O Hf O O O Hf O O Hf O Hf O O Hf O Hf O O Hf Hf O O Hf O O Hf O O O O Hf Hf Hf O O O O O Hf O Hf O O O O O O O O Hf Hf O O O Hf Hf Hf O O O O O O Hf Hf O O B O Sr Sr Sr O B Sr Sr O Sr O O O O O", "tags": "00010100001101010001111001111001111101100101001000011001000111011110001111212111112121212121211111221211212122221112212222211211122122121222122211111111111111111", "positions_angstrom": [[9.522, 5.212, 6.422], [1.116, 10.161, 7.633], [8.882, 2.516, 6.416], [1.59, 10.161, 11.735], [2.77, 6.05, 5.59], [8.765, 4.314, 10.284], [8.828, 3.955, 5.638], [6.67, 3.954, 8.988], [2.35, 8.626, 5.708], [1.227, 9.735, 6.043], [0.31, 7.866, 12.468], [9.389, 5.379, 12.521], [7.623, 1.512, 6.148], [4.714, 8.052, 10.258], [9.323, 7.994, 6.362], [3.359, 4.401, 9.152], [2.025, 3.406, 5.327], [4.542, 7.228, 8.873], [2.175, 1.933, 7.378], [2.735, 0.734, 11.194], [8.425, 1.185, 10.577], [0.192, 1.235, 9.196], [2.39, 2.161, 11.831], [5.944, 7.46, 8.054], [6.15, 8.318, 6.674], [4.212, 0.429, 11.683], [9.451, 6.974, 12.162], [10.121, 8.05, 9.473], [2.809, 0.633, 9.592], [8.635, 5.38, 7.79], [1.447, 2.0, 5.921], [5.551, 9.066, 12.577], [6.146, 2.559, 10.963], [5.063, 0.063, 13.028], [9.293, 3.919, 11.774], [1.81, 3.711, 11.645], [1.71, 0.561, 5.2], [4.243, 3.086, 9.399], [4.166, 0.077, 14.32], [3.375, 7.465, 6.158], [9.518, 6.581, 5.58], [6.586, 2.62, 12.532], [7.717, 8.217, 6.254], [4.341, 5.696, 9.472], [3.365, 7.484, 7.784], [2.111, 4.739, 6.304], [1.518, 8.502, 11.569], [8.258, 4.146, 8.765], [6.875, 0.624, 7.315], [3.033, 4.495, 7.599], [9.944, 7.774, 7.868], [6.368, 1.09, 13.059], [0.23, 3.272, 11.763], [5.924, 9.937, 6.767], [8.842, 2.826, 8.013], [9.577, 9.483, 9.954], [4.935, 7.755, 5.703], [0.576, 4.932, 6.802], [10.242, 9.147, 5.674], [1.188, 8.033, 10.028], [9.179, 0.487, 9.396], [5.781, 2.652, 9.414], [5.98, 1.523, 8.307], [9.296, 7.04, 10.5], [4.558, 7.93, 11.913], [2.063, 4.219, 10.084], [8.256, 7.628, 13.017], [1.67, 0.915, 8.53], [10.326, 1.927, 6.044], [8.086, 10.448, 8.16], [2.347, 4.734, 12.676], [2.95, 8.089, 12.153], [10.373, 2.52, 18.893], [7.339, 9.751, 14.85], [1.462, 4.659, 23.795], [8.921, 10.46, 15.941], [8.467, 6.104, 22.265], [10.15, 0.278, 17.64], [6.784, 5.451, 18.059], [7.506, 7.707, 15.133], [8.745, 8.461, 16.549], [1.543, 7.28, 18.075], [6.71, 2.268, 21.789], [1.303, 1.443, 17.909], [1.455, 2.215, 23.733], [8.348, 6.106, 15.964], [3.21, 3.511, 23.372], [6.987, 0.165, 18.012], [6.712, 3.518, 23.376], [2.101, 1.283, 19.901], [4.965, 9.909, 23.792], [1.867, 5.37, 17.805], [10.208, 7.511, 21.774], [8.626, 6.869, 17.994], [8.293, 0.347, 20.184], [2.886, 0.174, 17.623], [8.585, 1.46, 18.527], [3.008, 3.262, 19.972], [6.715, 10.238, 21.979], [8.468, 9.916, 23.79], [6.53, 4.527, 19.798], [3.215, 4.982, 21.98], [4.979, 0.32, 20.206], [6.651, 9.688, 19.694], [10.211, 10.237, 21.968], [8.354, 1.847, 16.501], [3.21, 2.261, 21.784], [8.449, 5.664, 20.164], [4.965, 0.852, 22.27], [10.215, 8.765, 23.358], [1.462, 0.849, 22.257], [10.203, 2.265, 21.778], [5.806, 3.832, 13.174], [1.522, 4.813, 19.954], [3.76, 5.78, 17.416], [8.463, 2.223, 23.741], [4.965, 6.1, 22.268], [8.069, 3.223, 19.38], [3.216, 8.763, 23.362], [6.725, 7.516, 21.783], [3.218, 7.509, 21.779], [3.217, 10.234, 21.971], [4.959, 4.661, 23.8], [4.676, 8.761, 18.685], [5.81, 7.582, 16.162], [1.464, 7.468, 23.728], [1.455, 4.68, 15.922], [9.916, 4.255, 19.816], [5.282, 6.863, 18.14], [8.474, 7.472, 23.74], [6.714, 4.988, 21.986], [1.522, 8.976, 19.705], [8.462, 0.856, 22.263], [1.464, 6.095, 22.261], [3.219, 9.953, 19.464], [4.958, 2.218, 23.746], [10.075, 5.197, 18.061], [4.97, 7.469, 23.738], [8.464, 4.666, 23.797], [10.213, 4.982, 21.976], [2.412, 3.246, 18.078], [6.72, 8.766, 23.368], [10.21, 3.512, 23.368], [1.466, 9.909, 23.783], [0.916, 2.353, 16.063], [0.811, 8.087, 18.933], [5.01, 6.577, 12.585], [6.375, 5.358, 11.283], [1.86, 0.931, 14.274], [5.183, 10.062, 16.461], [9.974, 7.932, 18.974], [1.862, 3.352, 15.712], [9.376, 3.978, 15.942], [3.967, 5.044, 14.375], [10.054, 0.139, 14.4], [8.534, 10.21, 12.549], [7.113, 7.924, 18.839], [8.204, 3.034, 12.602], [4.899, 3.379, 19.691], [2.961, 2.976, 15.072], [5.16, 6.067, 20.096]]}, "structure_after_r2SCAN": {"cell_angstrom": [10.5, 10.5, 29.0], "elements": "Si O Si O O O O O O Si O O O O Si Si O Si O Si O O O O Si O Si Si O O Si O O Si Si Si O O O Si O Si O O O Si Si Si Si O O O O O O O O O O O Si Si O O Si O O Si O O O O O O O Hf Hf O O Hf O O O Hf O O Hf O Hf O O Hf O Hf O O Hf Hf O O Hf O O Hf O O O O Hf Hf Hf O O O O O Hf O Hf O O O O O O O O Hf Hf O O O Hf Hf Hf O O O O O O Hf Hf O O B O Sr Sr Sr O B Sr Sr O Sr O O O O O", "tags": "00010100001101010001111001111001111101100101001000011001000111011110001111212111112121212121211111221211212122221112212222211211122122121222122211111111111111111", "positions_angstrom": [[9.522, 5.212, 6.422], [1.116, 10.161, 7.633], [8.882, 2.516, 6.416], [1.616, 10.187, 11.719], [2.77, 6.05, 5.59], [8.805, 4.313, 10.264], [8.828, 3.955, 5.638], [6.67, 3.954, 8.988], [2.35, 8.626, 5.708], [1.227, 9.735, 6.043], [0.342, 7.858, 12.436], [9.414, 5.388, 12.494], [7.623, 1.512, 6.148], [4.693, 8.079, 10.23], [9.323, 7.994, 6.362], [3.368, 4.401, 9.151], [2.025, 3.406, 5.327], [4.542, 7.228, 8.873], [2.175, 1.933, 7.378], [2.761, 0.762, 11.176], [8.404, 1.215, 10.53], [0.188, 1.238, 9.178], [2.424, 2.192, 11.786], [5.944, 7.46, 8.054], [6.15, 8.318, 6.674], [4.251, 0.456, 11.618], [9.486, 6.977, 12.114], [10.154, 8.068, 9.463], [2.815, 0.628, 9.573], [8.635, 5.38, 7.79], [1.447, 2.0, 5.921], [5.613, 9.095, 12.47], [6.137, 2.595, 10.975], [5.093, 0.068, 12.962], [9.328, 3.923, 11.757], [1.849, 3.739, 11.639], [1.71, 0.561, 5.2], [4.248, 3.083, 9.382], [4.178, 0.009, 14.232], [3.375, 7.465, 6.158], [9.518, 6.581, 5.58], [6.605, 2.653, 12.536], [7.717, 8.217, 6.254], [4.352, 5.696, 9.46], [3.365, 7.484, 7.784], [2.111, 4.739, 6.304], [1.545, 8.532, 11.555], [8.258, 4.146, 8.765], [6.875, 0.624, 7.315], [3.033, 4.495, 7.599], [9.944, 7.774, 7.868], [6.366, 1.126, 13.04], [0.268, 3.292, 11.788], [5.924, 9.937, 6.767], [8.842, 2.826, 8.013], [9.578, 9.491, 9.942], [4.935, 7.755, 5.703], [0.576, 4.932, 6.802], [10.242, 9.147, 5.674], [1.222, 8.086, 10.003], [9.178, 0.493, 9.384], [5.785, 2.654, 9.425], [5.98, 1.523, 8.307], [9.356, 7.024, 10.457], [4.576, 7.958, 11.887], [2.057, 4.223, 10.057], [8.245, 7.627, 12.892], [1.67, 0.915, 8.53], [10.326, 1.927, 6.044], [8.086, 10.448, 8.16], [2.4, 4.808, 12.606], [2.977, 8.13, 12.147], [10.462, 2.561, 18.709], [7.35, 9.775, 14.719], [1.574, 4.729, 23.573], [8.941, 10.478, 15.823], [8.579, 6.174, 22.042], [10.23, 0.315, 17.457], [6.851, 5.472, 17.868], [7.536, 7.728, 15.009], [8.772, 8.485, 16.406], [1.602, 7.312, 17.76], [6.822, 2.338, 21.567], [1.381, 1.483, 17.748], [1.567, 2.285, 23.51], [8.42, 6.135, 15.779], [3.323, 3.581, 23.149], [7.123, 0.158, 17.807], [6.824, 3.588, 23.153], [2.194, 1.327, 19.711], [5.077, 9.979, 23.569], [1.928, 5.394, 17.581], [10.321, 7.581, 21.552], [8.703, 6.879, 17.829], [8.398, 0.392, 19.975], [2.959, 0.207, 17.436], [8.676, 1.516, 18.348], [3.126, 3.326, 19.76], [6.827, 10.308, 21.756], [8.58, 9.986, 23.567], [6.63, 4.553, 19.609], [3.327, 5.052, 21.757], [5.095, 0.37, 19.98], [6.761, 9.72, 19.514], [10.323, 10.307, 21.746], [8.414, 1.886, 16.324], [3.322, 2.331, 21.561], [8.552, 5.721, 19.934], [5.077, 0.922, 22.047], [10.327, 8.834, 23.135], [1.575, 0.919, 22.034], [10.316, 2.335, 21.555], [5.878, 3.885, 13.192], [1.63, 4.878, 19.719], [3.836, 5.787, 17.198], [8.575, 2.293, 23.519], [5.077, 6.17, 22.046], [8.173, 3.273, 19.21], [3.328, 8.833, 23.139], [6.837, 7.586, 21.56], [3.33, 7.579, 21.557], [3.329, 10.304, 21.749], [5.071, 4.731, 23.577], [4.75, 8.787, 18.501], [5.841, 7.592, 15.996], [1.576, 7.538, 23.505], [1.567, 4.673, 15.695], [10.019, 4.305, 19.626], [5.347, 6.882, 17.968], [8.586, 7.542, 23.518], [6.826, 5.058, 21.764], [1.652, 8.957, 19.451], [8.575, 0.926, 22.041], [1.576, 6.165, 22.038], [3.316, 9.993, 19.29], [5.07, 2.288, 23.523], [10.166, 5.202, 17.843], [5.082, 7.538, 23.516], [8.576, 4.736, 23.574], [10.326, 5.052, 21.753], [2.504, 3.268, 17.873], [6.832, 8.836, 23.145], [10.322, 3.582, 23.145], [1.578, 9.979, 23.56], [0.958, 2.371, 15.888], [0.913, 8.102, 18.67], [5.017, 6.603, 12.552], [6.442, 5.389, 11.341], [1.882, 0.78, 14.276], [5.234, 10.096, 16.35], [10.077, 7.944, 18.758], [1.92, 3.328, 15.485], [9.441, 4.003, 15.737], [3.985, 5.074, 14.403], [10.045, 0.118, 14.249], [8.482, 10.205, 12.481], [7.183, 7.944, 18.649], [8.233, 3.042, 12.572], [5.007, 3.399, 19.449], [2.993, 2.913, 14.826], [5.228, 6.083, 19.891]]}, "run_times": ["melt and quench of 2 cells with the learned potential PET-MAD, 64 runs (161 atoms): 2,542 to 6,473 s each on 4 vCPUs (AMD EPYC, Intel Xeon).", "r²SCAN relaxation, 127 runs (161 atoms): 115 to 875 s each on 16 vCPUs (AMD EPYC, Intel Xeon).", "HSE06 single point, 4 runs (161 atoms): 391 to 465 s each on 16 vCPUs (AMD EPYC)."]}